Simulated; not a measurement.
{"formula": "BaTm2ZnO5", "space_group": "Pnma", "property": "elastic stiffness", "method": {"name": "r²SCAN, from the stresses under strains of about 1% with the atoms relaxed, at 0 K", "program": "our DFT code", "known_error": "In our tests of r²SCAN on semiconductors and insulators without moments, the bulk modulus was typically 6% from the measured one (167 crystals), and the shear modulus 4%, mostly too high (57)."}, "notes": ["The constants are the independent ones, in Voigt's notation, with x along a and y in the plane of a and b.", "The first three moduli are a polycrystal's, as Hill's means of Reuss's and Voigt's bounds, and they give the sound speeds and the Debye temperature. The hydrostatic bulk modulus is a single crystal's, in the limit of zero pressure. The minimum conductivity is Cahill's estimate of what vibrations alone would carry in the same solid fully disordered, at high temperature, and isn't the crystal's.", "An elastically stable crystal can still have unstable vibrations.", "With 4f held in the core, any softening from those electrons' order or their response to a strain is left out. In our tests on 19 such crystals of trivalent lanthanides, eight of them elements, the bulk modulus was typically 4% from the measured one.", "The remaining notes are on the crystal's structure and ground state.", "Tm is calculated as trivalent, with its 4f electrons held in the core, so their moment and levels are left out. Its PAW file is pslibrary's, regenerated with an added f projector that was set by agreement with VASP.", "Tm's empty 4f level may really lie below the conduction band, and narrow the gap.", "The gap in r²SCAN is usually too narrow, unless a real 4f level lies inside it."], "values": {"bulk_modulus_GPa": 148, "shear_modulus_GPa": 74.9, "young_modulus_GPa": 192, "poisson_ratio": 0.28, "elastically_stable": true, "elastic_constants_GPa": {"C11": 265, "C12": 75.0, "C13": 108, "C22": 327, "C23": 72.6, "C33": 231, "C44": 61.2, "C55": 101, "C66": 45.6}, "density_g_per_cm3": 8.62, "hydrostatic_bulk_modulus_GPa": 147, "bulk_modulus_bounds_GPa": [147, 148], "shear_modulus_bounds_GPa": [70.4, 79.4], "universal_anisotropy_index": 0.65, "bulk_over_shear_modulus": 1.97, "young_moduli_along_x_y_z_GPa": [208, 296, 181], "linear_compressibilities_along_x_y_z_per_TPa": [2.11, 1.97, 2.72], "longitudinal_sound_speed_km_per_s": 5.36, "transverse_sound_speed_km_per_s": 2.95, "mean_sound_speed_km_per_s": 3.29, "debye_temperature_K": 413, "minimum_lattice_thermal_conductivity_W_per_m_K": 1.1}, "structure": {"cell": {"a": 12.168, "b": 5.64, "c": 6.968}, "sites": [["Ba", "4c", 0.1008, 0.25, 0.0781], ["Tm", "4c", 0.2079, 0.25, 0.6213], ["Tm", "4c", 0.4256, 0.25, 0.9012], ["Zn", "4c", 0.349, 0.25, 0.3092], ["O", "4c", 0.3979, 0.25, 0.5787], ["O", "8d", 0.0659, 0.5006, 0.6639], ["O", "8d", 0.2246, 0.5004, 0.3617]], "relaxed_in": "r²SCAN", "starting_structure": "a measured one from the Crystallography Open Database"}, "ground_state": {"method": "r²SCAN", "program": "our DFT code", "energy_above_hull_meV_per_atom": 3, "magnetic_order_without_4f_moments": "none"}, "run_times": {"this_property": ["Our DFT code, r²SCAN relaxation in a fixed cell for the elastic constants, 7 runs (36 atoms, 48 k-points): from 26 s (4 steps) to 47 s (5 steps) on 16 vCPUs (AMD EPYC), summing to 4.2 min."]}}